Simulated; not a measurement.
{"formula": "HfMo3Fe8", "space_group": "P3m1", "property": "plasma frequency and Fermi velocity", "method": {"name": "r²SCAN", "program": "The DFT code and BoltzTraP2 26.3.1", "known_error": "In our tests on 28 metals, its plasma frequencies missed the measured ones by 13% in the median and were mostly too high, most of all in the magnets Fe and FeSn, at 1.7 and 2.6 times the measured."}, "notes": ["BoltzTraP2 interpolated the bands from 419 irreducible k-points. The sums over the Fermi surface are at 300 K, without spin–orbit coupling. The plasma frequency is Drude's, unscreened. All electrons are taken to have one mean free path λ, which isn't calculated. Correlations that make electrons heavier are left out.", "These are the figures of the magnetic order that is given, and can change much with that order.", "The remaining notes are on the crystal's structure and ground state.", "r²SCAN puts the magnetic metals Cr, Fe and Co too low in energy beside many of their compounds, so one that has been made can seem unstable, most of all where that element is among its competing phases.", "r²SCAN can give a metal moments that are too large, or that the real one lacks, and can choose the wrong order."], "structure": {"cell": {"a": 4.851, "c": 7.912}, "sites": [["Hf", "1a", 0, 0, 0], ["Mo", "1a", 0, 0, 0.3883], ["Mo", "1b", "1/3", "2/3", 0.4979], ["Mo", "1b", "1/3", "2/3", 0.8686], ["Fe", "1c", "2/3", "1/3", 0.4374], ["Fe", "1c", "2/3", "1/3", 0.9363], ["Fe", "3d", 0.4976, 0.5024, 0.1911], ["Fe", "3d", 0.8353, 0.1647, 0.6854]], "relaxed_in": "r²SCAN", "starting_structure": "a calculated one from the Alexandria database"}, "values": {"plasma_frequency_eV": 2.34, "rms_fermi_velocity_1e5_m_per_s": 2.16, "resistivity_times_mean_free_path_1e-16_ohm_m2": 21.1, "lowest_plasma_frequency_eV": 2.33, "highest_plasma_frequency_eV": 2.38, "resistivity_times_mean_free_path_along_best_axis_1e-16_ohm_m2": 20.0, "resistivity_times_mean_free_path_along_worst_axis_1e-16_ohm_m2": 21.7, "spin_polarisation_of_current_percent": -33}, "ground_state": {"method": "r²SCAN", "program": "dft", "energy_above_hull_meV_per_atom": 126, "magnetic_order": "ferromagnetic"}, "notes_on_the_results": {"notes": ["The plasma frequency is 2.33 eV in the ab plane and 2.38 along c, with a root mean square of 2.34.", "The resistivity times λ is 21.7 × 10⁻¹⁶ Ω m² in the ab plane and 20.0 along c, with a harmonic mean of 21.1.", "The mean plasma frequency is 1.35 eV for the majority spin and 1.91 eV for the minority spin, which add in squares. In these sums the two spins have 0.35 and 0.26 states per eV and atom, with root-mean-square velocities of 1.65 and 2.68 × 10⁵ m/s. With one relaxation time, the current's spin polarisation is 33%, in favour of the minority spin."]}, "run_times": {"this_property": ["r²SCAN single point with band energies, 6 runs (12 atoms, 800 k-points, spin-polarised): from 49 s (bands at 69 k-points) to 70 s (bands at 320 k-points) on 16 vCPUs (AMD EPYC), summing to 6.0 min.", "BoltzTraP2, band interpolation and Boltzmann transport, 3 runs (12 atoms, 14 bands): from 7 s (69 irreducible k-points) to 7 s (419 irreducible k-points) on 4 vCPUs, summing to 21 s.", "Together these used 97 vCPU-minutes."]}}